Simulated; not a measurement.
{"formula": "CsYMnSe3", "space_group": "Cmcm", "property": "orbital make-up of the electronic states", "method": {"name": "r²SCAN+rVV10, with Löwdin's projections of the states", "program": "our DFT code", "known_error": "In our tests on 61 crystals, our DFT code and VASP agreed within 0.05 eV on a centre and 1 point on a share nine times in ten, but another choice of orbitals often changes a share by 10 to 60% of itself, and typically moves a centre by 0.1 eV, or by 0.3 for an early metal's d and 0.7 for a metal's p."}, "notes": ["Our DFT code projects the states on free atoms' orbitals, made orthogonal by Löwdin's method, and our own script averages over energy, so counts and shares are approximate.", "A shell's centre is the mean energy of the middle 80% of its filled states, over all its element's atoms, and its marks are the means around their 10% and 90% points. Its count includes its share of the bonds, so a formally empty shell has one too.", "Energies are from the valence-band top, and states are counted down to −12 eV, or −17 for Cs 5p, Y 4d and Se 4p. A shell may have gaps between its marks, so its centre is a mean and needn't be a level. Weight in a distant band can pull a mark far out, and the centre too.", "The shares of the highest filled and the lowest empty state are means over any states that are degenerate with them. Those within 0.3 eV can differ, since a flatter band nearby can outweigh that state.", "The rest of the states lies in shells that aren't named, such as most elements' outer s, or in no orbital, as between the atoms. Most metals' empty p shells aren't projected on, so their neighbours' counts and shares take in part of that weight.", "The empty d shell of Cs isn't projected on, so the other atoms' shares take in part of that weight.", "The d shell of Y is wide enough to take in part of the neighbours' states, so its weight in the filled states can be too high.", "These states are calculated without spin–orbit coupling, which would split Cs 5p and Se 4p.", "The remaining notes are on the crystal's structure and ground state.", "Without a U, the gap in r²SCAN+rVV10 of a compound with moments on an open d shell can be several times too narrow.", "r²SCAN+rVV10 can choose the wrong magnetic order, or give one to a crystal that really has none."], "values": {"filled_shells": {"Cs 5p": {"electrons_per_atom": 6.0, "centre_eV": -7.99, "lower_mark_eV": -8.3, "upper_mark_eV": -7.8}, "Y 4d": {"electrons_per_atom": 1.8, "centre_eV": null, "lower_mark_eV": null, "upper_mark_eV": -0.9}, "Mn 3d": {"electrons_per_atom": 5.4, "centre_eV": -2.46, "lower_mark_eV": -3.5, "upper_mark_eV": -0.6}, "Se 4p": {"electrons_per_atom": 4.9, "centre_eV": -1.94, "lower_mark_eV": -3.5, "upper_mark_eV": -0.5}}, "shares_within_0.3_eV_of_the_valence_band_top_percent": {"Se 4p": 69, "Mn 3d": 25, "Y 4d": 2, "the rest": 4}, "shares_within_0.3_eV_of_the_conduction_band_bottom_percent": {"Mn 3d": 46, "Y 4d": 38, "Se 4p": 8, "the rest": 8}, "shares_of_the_highest_filled_state_percent": {"Se 4p": 73, "Mn 3d": 21, "Y 4d": 2, "the rest": 4}, "shares_of_the_lowest_empty_state_percent": {"Y 4d": 45, "Mn 3d": 44, "Se 4p": 5, "the rest": 6}}, "structure": {"cell": {"a": 4.17, "b": 15.766, "c": 11.017}, "sites": [["Cs", "4c", 0, 0.2601, 0.25], ["Y", "4a", 0, 0, 0], ["Mn", "4c", 0, 0.5404, 0.25], ["Se", "4c", 0, 0.9468, 0.25], ["Se", "8f", 0, 0.3804, 0.5553]], "relaxed_in": "r²SCAN+rVV10", "starting_structure": "a calculated one from the Materials Project"}, "ground_state": {"method": "r²SCAN+rVV10", "program": "our DFT code", "energy_above_hull_meV_per_atom": 0, "magnetic_order": "antiferromagnetic"}, "notes_on_the_results": {"notes": ["Part of Y 4d lies far down, among the s bands, which pull its lower mark down to −10.8 eV, and can pull its centre too, which comes out at −2.93 eV, so neither is given as a value.", "The highest energy at which Cs 5p holds most of the states is −7.67 eV, and the next band begins 3.35 eV above that."]}, "run_times": {"this_property": ["Our DFT code, r²SCAN+rVV10 single point with density of states (24 atoms, 36 k-points, 245-point k-mesh for the density of states, spin-polarised): 2.8 min on 16 vCPUs (Intel Xeon)."]}}